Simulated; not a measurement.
{"formula": "Yb2Te4SO14", "space_group": "P-1", "property": "Bader charges", "method": {"name": "r²SCAN, with Bader's analysis of the density", "program": "our DFT code", "known_error": "In our tests on over 100 crystals, our DFT code's and VASP's mean charges of an element differed by 0.01 e in the median, and by about 0.3 e at most, in perchlorates, where our DFT code's match a calculation with all the electrons."}, "notes": ["Sites are numbered by element in the order of the structure's list, and are given only where an element's atoms differ by 0.05 e or more.", "A Bader charge is not an oxidation state: in a salt it's usually smaller, and in an alloy it also counts how the atoms share the space.", "Our own script averages the atoms' charges, and gives any maximum of the density on a bond between two like atoms of a non-metal or metalloid to those atoms.", "The values leave out spin–orbit coupling.", "The remaining notes are on the crystal's structure and ground state.", "r²SCAN binds trivalent Yb too weakly, by about 0.6 eV for each Yb atom beyond its usual error, and divalent YbCl₂ by 0.4, in our tests against measurement. It also puts Yb's filled 4f levels too high, which narrows the gap of a compound of divalent Yb or closes it.", "Beside the open 4f shell of trivalent Ce, Eu or Yb, the gap in r²SCAN usually opens at the 4f levels, and was 4 to 8 times too narrow in our tests on five oxides.", "r²SCAN can choose the wrong magnetic order, or give one to a crystal that really has none."], "caution": "The crystal's structure or ground state is in some doubt; see the notes after the results.", "values": {"mean_charges_e": {"Yb": 2.27, "Te": 2.43, "S": 4.08, "O": -1.31}, "charges_of_unlike_sites_e": {"Te1": 2.45, "Te2": 2.43, "Te3": 2.39, "Te4": 2.46, "O1": -1.43, "O2": -1.28, "O3": -1.44, "O4": -1.28, "O5": -1.43, "O6": -1.26, "O7": -1.3, "O8": -1.24, "O9": -1.43, "O10": -1.28, "O11": -1.23, "O12": -1.28, "O13": -1.24, "O14": -1.25}, "mean_basin_volumes_Å3": {"Yb": 12.1, "Te": 18.2, "S": 3.5, "O": 14.1}}, "structure": {"cell": {"a": 6.779, "b": 9.335, "c": 9.853, "alpha": 90.35, "beta": 72.73, "gamma": 89.09}, "sites": [["Yb", "2i", 0.1313, 0.1957, 0.4218], ["Yb", "2i", 0.2486, 0.9797, 0.7191], ["Te", "2i", 0.1247, 0.2516, 0.0428], ["Te", "2i", 0.2686, 0.8997, 0.2135], ["Te", "2i", 0.4263, 0.6374, 0.8561], ["Te", "2i", 0.4433, 0.6965, 0.4582], ["S", "2i", 0.0168, 0.4533, 0.7142], ["O", "2i", 0.0182, 0.3785, 0.5815], ["O", "2i", 0.024, 0.9244, 0.3675], ["O", "2i", 0.0869, 0.4038, 0.2815], ["O", "2i", 0.0854, 0.123, 0.1967], ["O", "2i", 0.0942, 0.6274, 0.1592], ["O", "2i", 0.1757, 0.1102, 0.9053], ["O", "2i", 0.2224, 0.8136, 0.5625], ["O", "2i", 0.2245, 0.783, 0.8784], ["O", "2i", 0.2336, 0.4763, 0.7137], ["O", "2i", 0.3517, 0.1658, 0.5649], ["O", "2i", 0.3981, 0.7355, 0.2767], ["O", "2i", 0.4103, 0.0294, 0.2949], ["O", "2i", 0.4251, 0.2523, 0.0437], ["O", "2i", 0.4351, 0.3174, 0.332]], "relaxed_in": "r²SCAN", "starting_structure": "a measured one from the Crystallography Open Database"}, "ground_state": {"method": "r²SCAN", "program": "our DFT code", "energy_above_hull_meV_per_atom": 0, "magnetic_order": "antiferromagnetic", "kind_of_order_is_decided_in_this_method": false}, "notes_on_the_results": {"notes": ["The remaining notes are on the crystal's structure and ground state.", "The magnetic order is undecided, since the lowest states are too close to rank with confidence.", "The ground state's band edges weren't searched for again with spin–orbit coupling, so its gap with that may be too wide."]}, "run_times": {"this_property": ["Our DFT code, r²SCAN single point with Bader charges, with its SCF unconverged (42 atoms, 72 k-points, spin-polarised): 23 min on 16 vCPUs (AMD EPYC).", "Our DFT code, r²SCAN single point with Bader charges (42 atoms, 72 k-points, spin-polarised): 28 min on 32 vCPUs (AMD EPYC).", "Together these used 21 vCPU-hours."]}}